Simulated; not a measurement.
{"formula": "BaMg2O3", "space_group": "Immm", "property": "surface energy and band edges", "of": {"face": "(0 1 1)", "termination": "half a plane of Ba, with O at 0.84 Å beneath it as cut"}, "method": {"name": "r²SCAN on a slab, with HSE06 for the band edges that are marked so", "program": "dft", "known_error": "In our tests on ten faces, ionisation energies were on average 0.4 eV off in HSE06 and 0.8 in r²SCAN, and up to 1.1 and 1.7 too low (MgO), and seven faces' affinities 0.3 and 0.4 eV off on average, and up to 0.9 and 1.2; the surface energy is untested."}, "notes": ["The cut leaves half of one plane on each side, and a face that ends in a whole plane can have very different values.", "The cut breaks 19.6 Ba–O (2.75 to 2.91 Å) and 9.8 Mg–O (2.10 Å) bonds per nm², for the two new faces together.", "The slab is bare and stoichiometric. A learned potential (PET-OMat) chose its cut and starting positions, from which r²SCAN relaxed it, with its middle held. A reconstruction may have been missed.", "The remaining notes are on the crystal's structure and ground state.", "The gap in r²SCAN is typically 20 to 30% too narrow, by our tests."], "structure": {"cell": {"a": 3.593, "b": 4.175, "c": 10.579}, "sites": [["Ba", "2a", 0, 0, 0], ["Mg", "4i", 0, 0, 0.3089], ["O", "2c", 0.5, 0.5, 0], ["O", "4j", 0.5, 0, 0.2163]], "relaxed_in": "r²SCAN", "starting_structure": "a calculated one from the Open Quantum Materials Database", "slab": {"atoms": 72, "thickness_A": 23.3, "surface_cell": {"a": 5.96, "b": 7.19, "gamma": 107.5}}}, "values": {"surface_energy_J_per_m2": 1.02, "ionisation_energy_eV": 3.51, "electron_affinity_eV": -0.24, "ionisation_energy_hse06_eV": 4.14, "electron_affinity_hse06_eV": -0.56, "tensile_surface_stress_averaged_over_directions_N_per_m": 1.6, "outer_atoms_move_out_from_slab_middle_A": {"Ba": -0.22}}, "ground_state": {"method": "r²SCAN", "program": "dft", "energy_above_hull_meV_per_atom": 46, "magnetic_order": "none"}, "notes_on_the_results": {"notes": ["The slab's lowest empty level lies 0.8 eV below the crystal's conduction band. It isn't counted as a state of the face, since it is bound by under 0.7 eV, if at all, and so probably spreads into the vacuum."]}, "run_times": {"this_property": ["The learned potential PET-OMat, first guess at the structure, which DFT may not use (6 atoms): 7 s on 4 vCPUs (Intel Xeon).", "The learned potential PET-OMat, screening and relaxations of candidate slabs, 3 runs (at most 128 atoms): from 38 s (1 face) to 2.3 min (12 faces) on 16 vCPUs (Intel Xeon), summing to 3.5 min.", "r²SCAN single point, 8 runs: from 4 s (6 atoms, 150 k-points) to 1.8 min (48 atoms, 12 k-points, cell with vacuum) on 4 vCPUs, summing to 3.6 min.", "r²SCAN single point, 5 runs (cell with vacuum): from 11 s (48 atoms, 6 k-points) to 42 s (84 atoms, 12 k-points) on 16 vCPUs (AMD EPYC), summing to 2.2 min.", "r²SCAN relaxation in a fixed cell, 2 runs (cell with vacuum): 20 s (18 atoms, 20 k-points, 4 steps) and 5.6 min (48 atoms, 9 k-points, 6 steps) on 4 vCPUs.", "r²SCAN relaxation in a fixed cell, 4 runs (cell with vacuum): from 11 s (24 atoms, 20 k-points, 4 steps) to 29 s (72 atoms, 9 k-points, 3 steps) on 16 vCPUs (AMD EPYC), summing to 94 s.", "r²SCAN single point with band energies, 3 runs (cell with vacuum): from 20 s (24 atoms, 30 k-points, bands at 44 k-points) to 98 s (84 atoms, 12 k-points, bands at 29 k-points) on 16 vCPUs (AMD EPYC), summing to 3.3 min.", "r²SCAN single point with band energies, 2 runs (6 atoms, bands at 1 k-point): 5 s (72 k-points) and 5 s (100 k-points) on 4 vCPUs (AMD EPYC).", "HSE06 single point with band energies (6 atoms, 72 k-points, bands at 3 k-points): 5 s on 16 vCPUs (AMD EPYC).", "HSE06 single point, 3 runs (cell with vacuum): from 43 s (18 atoms, 12 k-points) to 31 min (60 atoms, 6 k-points) on 16 vCPUs (AMD EPYC), summing to 43 min.", "Together these used 15 vCPU-hours.", "These runs were for 3 cuts of its faces together."]}}